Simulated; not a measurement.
{"formula": "LaMg2Ni", "space_group": "Cmcm", "property": "optical response and colour of a metal", "method": {"name": "r²SCAN", "program": "dft", "known_error": "In our tests on 21 metals, its reflectance near 633 nm missed the measured one by 4 percentage points in the median, but by 19 to 28 in copper, TiN and AuAl₂, and in an earlier test by 38 in VN."}, "notes": ["The spectrum is that of independent particles, without local fields or spin–orbit coupling. The free electrons' damping isn't calculated, but taken as 0.1 eV. The transitions between bands are smeared by 0.1 eV, and their lifetimes, which would smooth peaks and dips, are left out.", "A reflectance is a flat surface's at normal incidence, and the colour is that of its mirror reflection in daylight. They and ε are means over polarisations. The film is free-standing and has that mean ε, and the sunlight is AM1.5G. The sphere is far smaller than the wavelength, and a value for a range is a mean over photon energy.", "r²SCAN misplaces the f levels of La, so the transitions from or to them are unreliable.", "The lowest plasmon is taken as the first energy at which ε₁ rises through zero with an ε₂ under 2, or under 5 if that zero is sharp. The strongest peak of energy loss can lie far higher. Over 8 eV ε₁ often grazes zero, so the plasmon can be many eV wide, and another zero could have counted. Its energy hasn't been tested against measurement."], "structure": {"cell": {"a": 4.306, "b": 10.081, "c": 8.225}, "sites": [["La", "4c", 0, 0.0549, 0.25], ["Mg", "8f", 0, 0.3424, 0.0547], ["Ni", "4c", 0, 0.7816, 0.25]], "relaxed_in": "r²SCAN", "starting_structure": "a measured one from the Crystallography Open Database"}, "values": {"unscreened_plasma_energy_of_free_electrons_eV": 3.2, "least_unscreened_plasma_energy_over_polarisations_eV": 2.27, "polarisation_of_plasmon_and_onset": "along a", "lowest_plasmon_eV": 11.53, "interband_onset_eV": null, "reflectance_percent": {"450 nm": 60, "550 nm": 62, "633 nm": 62, "650 nm": 62}, "permittivity_at_633_nm": {"ε1": -6.1, "ε2": 26}, "interband_ε2": {"0.5 eV": 61, "0.75 eV": 44, "1 eV": 30, "1.25 eV": 24, "1.5 eV": 26, "2 eV": 25, "3 eV": 9.8, "5 eV": 4.1}, "plasmonic_quality_−ε1/ε2_at_633_nm": 0.23, "colour_CIELAB": {"L*": 83, "a*": -1, "b*": 2, "C*": 2}, "sunlight_absorbed_by_an_opaque_piece_percent": 38, "daylight_through_a_10_nm_film_percent": 21, "width_of_hyperbolic_range_eV": 0.0, "absorption_of_a_small_sphere_in_water_um2_per_um3": {"400 to 700 nm": 17, "700 to 1350 nm": 5.2}, "mean_interband_ε2_from_800_to_2500_nm": 34}, "ground_state": {"method": "r²SCAN", "program": "dft", "energy_above_hull_meV_per_atom": 0, "magnetic_order": "none"}, "notes_on_the_results": {"notes": ["The free electrons' plasma energy is 3.20 eV (4.0 along a, 2.3 along b and 3.0 along c). The plasmon is given for light polarised along a, where the crystal conducts best. With the transitions between bands, the lowest plasmon lies at 11.53 eV, where that polarisation's ε₁ rises through zero and ε₂, with the free electrons' part, is 0.44.", "Up to 8 eV, the mean ε₂ of the transitions between bands has a local peak of 29 at 1.8 eV. For light polarised along a, the ε₂ of the transitions between bands is already over 1 at 0.3 eV, the lowest energy that is looked at, so no onset is given. A clear window, in which it stays under 1 just above the plasmon, is looked for only where the plasmon lies under 5 eV.", "At 633 nm, depending on the polarisation, it reflects 64% along a, 65% along b and 59% along c, a contrast of 6 points.", "The absorption of a small sphere of it in water has no strong, clear peak between 0.5 and 5 eV, but rises to 117 μm² per μm³ by 5 eV. The sphere's plasmon needs ε₁ near −3.5 and a small ε₂.", "From 0.3 eV, the lowest energy that is looked at, to 1.83 eV, ε₁ is negative for one polarisation and positive for another. But to count as hyperbolic it has to be larger in size than ε₂ in both, and no such range is 0.05 eV wide. Within that stretch it comes nearest at 1.15 eV, where ε is −10 + 27i along a, 11 + 29i along b and −7.5 + 24i along c."]}, "run_times": {"this_property": ["r²SCAN single point with independent-particle optics (8 atoms, 400 k-points, 85 empty bands): 38 min on 4 vCPUs (AMD EPYC)."]}}